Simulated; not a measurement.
{"material": "amorphous Si₇₉La₁₁Al₁₀ oxynitride with 55% N", "family": "silicate glasses and oxynitrides", "design": {"base": "Si", "second": "Al", "second_percent": 10, "third": "La", "third_percent": 11, "fourth": null, "fourth_percent": 0, "nitrogen": 55}, "nominal_atomic_percent": {"Al": 4.02, "La": 4.42, "N": 32.88, "O": 26.9, "Si": 31.77}, "method": "One cell of this glass, which learned potentials quenched from the melt and DFT then relaxed. One cell's values scatter about the glass's. Springs kept the hot anions from pairing. So fast a quench leaves more disorder than a real glass has, and the composition may really crystallise or unmix. VASP then calculated the cells in r²SCAN+rVV10 at one k-point, without spin. A cell counts as relaxed if no force is over 0.15 eV/Å. A learned potential proposes how the ions follow a strain or a field, and directions in which it slides are pinned. That can leave one cell's modulus a fifth too high. The moduli are Voigt's averages, an upper bound. Neighbours are counted within 1.32 times the cation's usual distance to its three nearest anions, and their means are over the cations. The mean bond length averages each kind of bond's median. The formation energy is from the elements' crystals and molecules, whose runs had their own cutoff and k-meshes, with no correction. The electrons' responses are plain r²SCAN's. The spectrum is of independent electrons on a finer mesh, with the empty bands raised by HSE06's shift. Tauc's line is fitted where α is 30,000 to 200,000 per cm, and no gap is given where it ends well below the cells' lowest transitions. The index is at 633 nm, from ε∞ in a finite field, with that spectrum's dispersion.", "check_against_measurements": {"summary": "Against measurements on dense films and bulk glasses of oxides and oxynitrides, this method's mean error, and its root-mean-square error in a change, were: density 1% low and 5% (45 cases); Young's modulus 18% low and 21% (29 cases); index 1% high and 3% (34 cases); dielectric constant κ 3% low and 37% (76 cases); Tauc gap 13% low and 23% (31 cases, and 1 with no value). Over amorphous materials of all sorts, they were 1% high and 2% for 50 bond lengths, and 1% high and 13% for 53 coordination numbers. No formation energy or thermal conductivity was compared.", "properties": {"density": {"bar": "met", "least_change_taken_as_resolved": "12%"}, "Young's modulus": {"bar": "missed, with an error in a change of 21% (23% among films), against a bar of 11% and 64% for predicting no change", "least_change_taken_as_resolved": "26%"}, "refractive index": {"bar": "missed, with an error in a change of 4.1% among films, against a bar of 3.5% and 19% for predicting no change", "least_change_taken_as_resolved": "7%"}, "dielectric constant κ": {"bar": "missed, with an error in a change of 37% (45% among films), against a bar of 15% and 90% for predicting no change", "least_change_taken_as_resolved": "45%"}, "Tauc gap": {"bar": "missed, with an error in a change of 23%, against a bar of 9% and 39% for predicting no change", "least_change_taken_as_resolved": "26%"}, "mean bond length": {"bar": "missed, with an error in a change of 2.7% among films, against a bar of 2% and 22% for predicting no change", "least_change_taken_as_resolved": "4%"}, "mean coordination number": {"bar": "missed, with an error in a change of 13% (15% among films), against a bar of 10% and 69% for predicting no change", "least_change_taken_as_resolved": "17%"}}}, "atoms_in_the_cell": {"Al": 4, "La": 4, "N": 32, "O": 26, "Si": 31}, "density_g_per_cm3": 3.306, "youngs_modulus_gpa": 159.187, "mean_coordination": 4.231, "mean_bond_length_angstrom": 1.844, "formation_energy_ev_per_atom": -1.953, "static_dielectric_constant": 8.546, "refractive_index": 1.869, "tauc_gap_ev": 4.934, "bulk_modulus_gpa": 113.037, "shear_modulus_gpa": 62.905, "electronic_dielectric_constant": 3.418, "hse06_gap_between_levels_at_gamma_ev": 4.406, "failures": [], "structure_from_the_learned_potential": {"cubic_cell_side_angstrom": 10.639, "positions_angstrom": {"Al": [[6.382, 2.363, 7.7], [7.809, 8.539, 6.041], [4.044, 4.087, 9.602], [0.967, 10.409, 4.041]], "La": [[5.241, 0.961, 0.145], [8.509, 10.443, 1.55], [3.503, 2.234, 5.02], [3.39, 8.81, 6.685]], "N": [[2.674, 9.32, 1.581], [10.568, 1.114, 4.727], [0.794, 10.553, 10.601], [6.526, 4.339, 4.504], [10.553, 10.467, 7.627], [2.951, 1.841, 1.13], [6.7, 9.903, 5.26], [0.795, 5.6, 1.963], [0.834, 2.084, 9.341], [5.655, 2.993, 9.252], [2.999, 6.257, 7.888], [2.958, 7.007, 5.228], [1.854, 1.671, 6.69], [7.064, 7.1, 5.059], [5.186, 8.029, 8.442], [6.577, 0.54, 7.878], [9.25, 2.071, 2.089], [7.273, 4.282, 0.492], [5.247, 0.183, 2.609], [7.3, 8.816, 2.832], [7.726, 3.258, 6.839], [5.052, 5.72, 6.653], [6.78, 6.057, 2.374], [9.28, 6.838, 3.432], [9.664, 8.027, 5.914], [1.232, 9.656, 5.722], [0.824, 5.26, 9.643], [4.433, 8.778, 3.808], [2.275, 7.087, 10.48], [5.211, 5.481, 9.523], [5.782, 2.029, 5.849], [2.985, 4.441, 0.498]], "O": [[7.99, 8.898, 7.769], [8.909, 0.146, 9.574], [9.112, 5.457, 6.074], [0.204, 10.106, 2.532], [4.786, 3.686, 2.376], [7.804, 5.063, 8.594], [2.619, 0.293, 3.676], [4.801, 8.305, 0.49], [6.75, 9.603, 10.06], [0.67, 5.835, 4.64], [3.003, 3.414, 8.408], [0.048, 8.111, 1.18], [3.002, 0.9, 9.267], [4.287, 0.131, 6.283], [7.368, 1.641, 0.475], [9.54, 3.348, 10.41], [2.278, 3.776, 3.119], [7.051, 7.101, 10.48], [8.148, 2.175, 4.383], [3.356, 6.859, 2.263], [10.124, 3.9, 7.855], [4.875, 5.916, 3.984], [2.858, 4.257, 5.723], [0.922, 7.875, 8.01], [9.106, 6.212, 0.861], [10.407, 3.671, 3.855]], "Si": [[1.714, 5.537, 0.487], [3.203, 3.409, 1.78], [10.488, 0.426, 9.213], [5.901, 0.359, 6.269], [3.286, 5.68, 6.246], [0.027, 3.755, 9.352], [0.633, 0.644, 6.242], [4.764, 6.419, 8.21], [5.786, 4.824, 3.036], [7.531, 5.931, 0.863], [3.718, 10.058, 2.842], [7.591, 10.13, 8.685], [3.325, 7.847, 0.944], [8.386, 2.885, 0.841], [6.574, 4.434, 9.548], [6.024, 9.594, 3.663], [9.865, 6.531, 5.065], [0.92, 4.712, 3.454], [9.647, 2.232, 3.746], [5.918, 8.123, 9.944], [0.158, 8.854, 6.844], [7.107, 2.952, 5.308], [3.796, 7.206, 3.815], [2.268, 2.032, 8.217], [1.674, 6.646, 8.883], [7.582, 7.252, 3.407], [6.051, 5.799, 5.33], [1.959, 1.233, 10.569], [0.991, 9.443, 1.276], [8.702, 4.494, 7.317], [10.147, 6.737, 1.95]]}}, "structure_relaxed_by_dft": {"cubic_cell_side_angstrom": 10.64, "positions_angstrom": {"Al": [[6.377, 2.355, 7.702], [7.806, 8.522, 6.058], [4.046, 4.076, 9.599], [0.976, 10.436, 4.034]], "La": [[5.247, 0.955, 0.127], [8.506, 10.435, 1.555], [3.513, 2.236, 5.029], [3.379, 8.814, 6.68]], "N": [[2.675, 9.33, 1.582], [10.583, 1.145, 4.719], [0.797, 10.55, 10.593], [6.489, 4.324, 4.517], [10.541, 10.474, 7.624], [2.953, 1.83, 1.146], [6.69, 9.875, 5.277], [0.805, 5.611, 1.966], [0.836, 2.084, 9.342], [5.651, 2.989, 9.253], [2.994, 6.274, 7.878], [2.948, 7.011, 5.216], [1.868, 1.648, 6.693], [7.066, 7.095, 5.064], [5.181, 8.04, 8.449], [6.592, 0.54, 7.893], [9.247, 2.06, 2.085], [7.277, 4.27, 0.493], [5.264, 0.187, 2.609], [7.3, 8.811, 2.83], [7.709, 3.269, 6.842], [5.04, 5.747, 6.648], [6.795, 6.043, 2.379], [9.288, 6.84, 3.436], [9.652, 8.018, 5.922], [1.199, 9.664, 5.704], [0.831, 5.265, 9.638], [4.436, 8.778, 3.797], [2.284, 7.091, 10.475], [5.21, 5.478, 9.515], [5.794, 2.004, 5.847], [2.985, 4.429, 0.489]], "O": [[7.987, 8.883, 7.786], [8.915, 0.124, 9.584], [9.118, 5.45, 6.074], [0.206, 10.126, 2.53], [4.78, 3.688, 2.38], [7.813, 5.066, 8.6], [2.635, 0.306, 3.683], [4.802, 8.326, 0.493], [6.765, 9.598, 10.082], [0.678, 5.839, 4.654], [3.011, 3.41, 8.398], [0.041, 8.121, 1.182], [3.013, 0.9, 9.276], [4.292, 0.126, 6.325], [7.384, 1.626, 0.447], [9.553, 3.348, 10.413], [2.274, 3.775, 3.12], [7.044, 7.091, 10.488], [8.157, 2.19, 4.384], [3.356, 6.86, 2.256], [10.121, 3.879, 7.848], [4.881, 5.93, 3.979], [2.863, 4.263, 5.711], [0.921, 7.894, 8.007], [9.109, 6.213, 0.864], [10.382, 3.703, 3.836]], "Si": [[1.723, 5.539, 0.485], [3.198, 3.406, 1.779], [10.49, 0.42, 9.214], [5.911, 0.342, 6.286], [3.278, 5.69, 6.237], [0.031, 3.759, 9.347], [0.624, 0.653, 6.238], [4.754, 6.428, 8.218], [5.787, 4.82, 3.034], [7.535, 5.92, 0.864], [3.728, 10.074, 2.838], [7.595, 10.121, 8.7], [3.324, 7.858, 0.944], [8.391, 2.88, 0.837], [6.575, 4.433, 9.545], [6.026, 9.591, 3.664], [9.869, 6.534, 5.07], [0.923, 4.723, 3.458], [9.654, 2.247, 3.74], [5.92, 8.123, 9.952], [0.142, 8.863, 6.835], [7.104, 2.949, 5.311], [3.792, 7.209, 3.809], [2.267, 2.032, 8.215], [1.669, 6.659, 8.881], [7.586, 7.25, 3.412], [6.048, 5.799, 5.334], [1.96, 1.238, 10.579], [0.991, 9.452, 1.277], [8.703, 4.492, 7.319], [10.153, 6.739, 1.952]]}}, "run_times": ["melt and quench on the learned potential PET-MAD-S 1.6 (with VASP's single points, to correct its pressure), 6 runs (97 to 102 atoms): 2,777 to 3,443 s each on 4 vCPUs (Intel Xeon).", "r²SCAN+rVV10 relaxation in VASP, 6 runs (97 to 102 atoms): 257 to 585 s each on 16 vCPUs (AMD EPYC, Intel Xeon).", "r²SCAN response to a field in VASP, 4 runs (97 to 102 atoms): 918 to 1,792 s each on 16 vCPUs (AMD EPYC, Intel Xeon).", "r²SCAN+rVV10 force constants in VASP, 4 runs (97 to 102 atoms): 399 to 757 s each on 16 vCPUs (AMD EPYC, Intel Xeon).", "r²SCAN+rVV10 elastic constants in VASP, 6 runs (97 to 102 atoms): 626 to 966 s each on 16 vCPUs (AMD EPYC, Intel Xeon).", "HSE06 levels in VASP, 4 runs (97 to 102 atoms): 118 to 230 s each on 16 vCPUs (AMD EPYC, Intel Xeon).", "r²SCAN optical spectrum in VASP, 4 runs (97 to 102 atoms): 547 to 766 s each on 16 vCPUs (AMD EPYC, Intel Xeon)."]}